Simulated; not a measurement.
{"formula": "Ni8SbAs2", "space_group": "C2/m", "property": "electric field gradients and quadrupole couplings", "method": {"name": "r²SCAN", "program": "our DFT code", "known_error": "In our tests on 74 crystals, 83 quadrupole couplings of various elements lay typically 10% from the measured ones, and within 25% four times in five, though small ones can be far off."}, "notes": ["The gradients are for atoms at rest. Vzz is the tensor's principal value of largest size. A coupling is the size of eQVzz/h, for the isotope's tabulated quadrupole moment Q (Stone, IAEA, INDC(NDS)-0833, 2021). A site's number counts its element's sites in the structure's order.", "Spin–orbit coupling is left out, which can move the gradients at and beside Sb. In our tests it moved some heavy elements' by next to nothing, and Bi's in Bi₂Se₃ by over half."], "caution": "Some of these results are doubtful; see the notes after them.", "structure": {"cell": {"a": 6.379, "b": 12, "c": 4.452, "beta": 128.21}, "sites": [["Ni", "4g", 0, 0.1173, 0], ["Ni", "4i", 0.4098, 0, 0.1648], ["Ni", "8j", 0.2391, 0.3161, 0.2492], ["Sb", "2c", 0, 0, 0.5], ["As", "4h", 0, 0.3395, 0.5]], "relaxed_in": "r²SCAN", "starting_structure": "a calculated one from the Alexandria database"}, "values": {"sites": {"Ni1": {"Vzz_1e21_V_per_m2": -1.69, "asymmetry": 0.94, "isotope": "61Ni", "quadrupole_coupling_size_MHz": 6.63, "highest_NQR_line_MHz": 3.78}, "Ni2": {"Vzz_1e21_V_per_m2": -4.54, "asymmetry": 0.1, "isotope": "61Ni", "quadrupole_coupling_size_MHz": 17.8, "highest_NQR_line_MHz": 8.91}, "Ni3": {"Vzz_1e21_V_per_m2": -2.24, "asymmetry": 0.58, "isotope": "61Ni", "quadrupole_coupling_size_MHz": 8.77, "highest_NQR_line_MHz": 4.63}, "Sb": {"Vzz_1e21_V_per_m2": 13.6, "asymmetry": 0.4, "isotope": "121Sb", "quadrupole_coupling_size_MHz": 179, "highest_NQR_line_MHz": 52.1}, "As": {"Vzz_1e21_V_per_m2": -9.9, "asymmetry": 0.6, "Vzz_axis": "along b", "isotope": "75As", "quadrupole_coupling_size_MHz": 74.5, "highest_NQR_line_MHz": 39.4}}}, "ground_state": {"method": "r²SCAN", "program": "our DFT code", "energy_above_hull_meV_per_atom": 22, "magnetic_order": "none"}, "notes_on_the_results": {"notes": ["By Löwdin's projections, As's p orbital along the axis of Vzz holds 1.32 electrons, and the two across it 1.27 each on average. These counts move charge from anions to cations, so they compare only between sites with like neighbours, and to about 0.03 electron. In our tests an imbalance of under 0.2 electron followed the gradient poorly.", "The gradient at Ni1, Ni2 and Ni3 is less sure than the known error says. In our repeats of gradients over 0.3 × 10²¹ V/m² that passed our other checks, our DFT code's and VASP's sizes differed by over a quarter at 17 of 48 sites of Ni and 12 of 44 of Ir, against 4% of all others.", "At Ni1, Ni2, Ni3 and Sb, a coarser mesh of k-points may change the gradient by up to a quarter, or by 0.04 × 10²¹ V/m² where it is small.", "Where the asymmetry is near 1, Vzz's sign and axis say little."]}, "run_times": {"this_property": ["Our DFT code, r²SCAN single point with electric field gradients, 2 runs (11 atoms): 18 s (660 k-points) and 39 s (1,440 k-points) on 16 vCPUs (AMD EPYC).", "Our DFT code, r²SCAN single point (11 atoms, 660 k-points): 17 s on 16 vCPUs (AMD EPYC).", "Together these used 20 vCPU-minutes."]}}